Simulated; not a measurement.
{"formula": "ScAg8In2", "space_group": "C2/m", "property": "orbital make-up of the electronic states", "method": {"name": "r²SCAN, with Löwdin's projections of the states", "program": "our DFT code", "known_error": "In our tests on 61 crystals, our DFT code and VASP agreed within 0.05 eV on a centre and 1 point on a share nine times in ten, but another choice of orbitals often changes a share by 10 to 60% of itself, and typically moves a centre by 0.1 eV, or by 0.3 for an early metal's d and 0.7 for a metal's p."}, "notes": ["Our DFT code projects the states on free atoms' orbitals, made orthogonal by Löwdin's method, and our own script averages over energy, so counts and shares are approximate.", "A shell's centre is the mean energy of the middle 80% of its filled states, over all its element's atoms, and its marks are the means around their 10% and 90% points. Its count includes its share of the bonds, so a formally empty shell has one too.", "Energies are from the Fermi level, and states are counted down to −12 eV, or −17 for Sc 3d, In 5s and In 5p. A shell may have gaps between its marks, so its centre is a mean and needn't be a level. Weight in a distant band can pull a mark far out, and the centre too.", "Densities of states are of both spins, and are converged to about 5%, except beside narrow peaks and in dips. Those at the Fermi level are averaged over about 0.1 eV, so beside a steep edge they take in its tail.", "The rest of the states lies in shells that aren't named, such as most elements' outer s, or in no orbital, as between the atoms. Most metals' empty p shells aren't projected on, so their neighbours' counts and shares take in part of that weight.", "The d shell of Sc is wide enough to take in part of the neighbours' states, so its weight in the filled states and at the Fermi level can be too high.", "These states are calculated without spin–orbit coupling, which would split In 5p."], "values": {"filled_shells": {"Sc 3d": {"electrons_per_atom": 1.8, "centre_eV": -2.3, "lower_mark_eV": -6.0, "upper_mark_eV": -0.2}, "Ag 4d": {"electrons_per_atom": 9.8, "centre_eV": -5.23, "lower_mark_eV": -6.3, "upper_mark_eV": -4.1}, "In 5s": {"electrons_per_atom": 1.3, "centre_eV": -5.94, "lower_mark_eV": -8.9, "upper_mark_eV": -1.3}, "In 5p": {"electrons_per_atom": 2.6, "centre_eV": -3.5, "lower_mark_eV": -7.0, "upper_mark_eV": -0.6}}, "states_at_the_fermi_level_per_eV_per_atom": 0.35, "mean_states_per_eV_per_atom_in_ranges_from_the_fermi_level": {"−1.5 to 0 eV": 0.31, "−0.3 to 0 eV": 0.29, "0 to 0.3 eV": 0.43, "0 to 1.5 eV": 0.47}, "shares_at_the_fermi_level_percent": {"In 5p": 26, "Sc 3d": 25, "Ag 4d": 10, "In 5s": 5, "the rest": 34}, "states_at_the_fermi_level_per_eV_per_atom_of_its_element": {"Sc 3d": 0.97, "Ag 4d": 0.047, "In 5s": 0.1, "In 5p": 0.49}}, "structure": {"cell": {"a": 15.004, "b": 4.202, "c": 6.69, "beta": 106.09}, "sites": [["Sc", "2a", 0, 0, 0], ["Ag", "4i", 0.0897, 0, 0.4592], ["Ag", "4i", 0.1794, 0, 0.9111], ["Ag", "4i", 0.3658, 0, 0.8138], ["Ag", "4i", 0.4559, 0, 0.2705], ["In", "4i", 0.2732, 0, 0.3484]], "relaxed_in": "r²SCAN", "starting_structure": "a calculated one from the Alexandria database"}, "ground_state": {"method": "r²SCAN", "program": "our DFT code", "energy_above_hull_meV_per_atom": 64, "magnetic_order": "none"}, "notes_on_the_results": {"notes": ["Within 1.5 eV of the Fermi level the density of states, per eV and atom and averaged over about 0.1 eV, is highest (0.56) at the upper end of that range. Within 1.5 eV of the Fermi level it is lowest (0.28) at −1.00 eV."]}, "run_times": {"this_property": ["Our DFT code, r²SCAN single point with density of states (11 atoms, 486 k-points, 2,560-point k-mesh for the density of states): 68 s on 16 vCPUs (AMD EPYC)."]}}